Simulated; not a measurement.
{"formula": "Nb3Mo4Cr", "space_group": "P4/mmm", "property": "electric field gradients and quadrupole couplings", "method": {"name": "r²SCAN", "program": "dft", "known_error": "In our tests on 74 crystals, 83 quadrupole couplings of various elements lay typically 10% from the measured ones, and within 25% four times in five, though small ones can be far off."}, "notes": ["The gradients are for atoms at rest. Vzz is the tensor's principal value of largest size. A coupling is the size of eQVzz/h, for the isotope's tabulated quadrupole moment Q (Stone, IAEA, INDC(NDS)-0833, 2021). A site's number counts its element's sites in the structure's order.", "The remaining notes are on the crystal's structure and ground state.", "r²SCAN puts the magnetic metals Cr, Fe and Co too low in energy beside many of their compounds, so one that has been made can seem unstable, most of all where that element is among its competing phases."], "caution": "Some of these results are doubtful; see the notes after them.", "values": {"sites": {"Nb1": {"Vzz_1e21_V_per_m2": -0.11, "asymmetry": 0.0, "Vzz_axis": "along c", "isotope": "93Nb", "quadrupole_coupling_size_MHz": 0.854, "highest_NQR_line_MHz": 0.142}, "Nb2": {"Vzz_1e21_V_per_m2": 0.93, "asymmetry": 0.0, "Vzz_axis": "along c", "isotope": "93Nb", "quadrupole_coupling_size_MHz": 7.19, "highest_NQR_line_MHz": 1.2}, "Mo1": {"Vzz_1e21_V_per_m2": 1.81, "asymmetry": 0.0, "isotope": "95Mo", "quadrupole_coupling_size_MHz": 0.962, "highest_NQR_line_MHz": 0.288}, "Mo2": {"Vzz_1e21_V_per_m2": -0.5, "asymmetry": 0.0, "isotope": "95Mo", "quadrupole_coupling_size_MHz": 0.268, "highest_NQR_line_MHz": 0.08}, "Cr": {"Vzz_1e21_V_per_m2": -2.66, "asymmetry": 0.0, "isotope": "53Cr", "quadrupole_coupling_size_MHz": 9.65, "highest_NQR_line_MHz": 4.83}}}, "structure": {"cell": {"a": 3.168, "c": 12.699}, "sites": [["Nb", "1a", 0, 0, 0], ["Nb", "2g", 0, 0, 0.2555], ["Mo", "2h", 0.5, 0.5, 0.1291], ["Mo", "2h", 0.5, 0.5, 0.3855], ["Cr", "1b", 0, 0, 0.5]], "relaxed_in": "r²SCAN", "starting_structure": "a calculated one from the Alexandria database"}, "ground_state": {"method": "r²SCAN", "program": "dft", "energy_above_hull_meV_per_atom": 103, "magnetic_order": "none"}, "notes_on_the_results": {"notes": ["At Nb1, a coarser mesh of k-points changes the gradient by 26%.", "At Nb2, a coarser mesh of k-points changes the gradient by 14%.", "By Löwdin's projections, Nb1's d orbitals hold 4.27 electrons, and dxy + dx²−y² − (dxz + dyz)/2 − dz² is 0.00, with z along the axis of Vzz; Nb2's d orbitals hold 4.28 electrons, and dxy + dx²−y² − (dxz + dyz)/2 − dz² is +0.01, with z along the axis of Vzz. These counts move charge from anions to cations, so they compare only between sites with like neighbours, and to about 0.03 electron. A positive imbalance makes Vzz more positive, but uneven p orbitals, which aren't counted, often outweigh it.", "At Mo1, Mo2 and Cr, a coarser mesh of k-points may change the gradient by up to a quarter, or by 0.04 × 10²¹ V/m² where it is small."]}, "run_times": {"this_property": ["r²SCAN single point with electric field gradients (8 atoms, 3,240 k-points): 14 s on 16 vCPUs (AMD EPYC).", "r²SCAN single point with electric field gradients (8 atoms, 1,452 k-points): 27 s on 4 vCPUs (AMD EPYC).", "r²SCAN single point (8 atoms, 676 k-points): 13 s on 4 vCPUs (AMD EPYC).", "Together these used 6.4 vCPU-minutes."]}}